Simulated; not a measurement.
{"formula": "DyCu3Mn4O12", "space_group": "Im-3", "property": "Bader charges", "method": {"name": "r²SCAN+U (U = 3 eV on Cu and 1.7 eV on Mn), with Bader's analysis of the density", "program": "our DFT code", "known_error": "In our tests on ten compounds of lanthanides with 4f in the core, our DFT code's charge on the lanthanide was 0.03 to 0.08 e higher than VASP's, and no other element's differed by more."}, "notes": ["A Bader charge is not an oxidation state: in a salt it's usually smaller, and in an alloy it also counts how the atoms share the space.", "Our own script averages the atoms' charges, and gives any maximum of the density on a bond between two like atoms of a non-metal or metalloid to those atoms.", "Electrons between the atoms, as in an electride, count as an atom's unless the density has a maximum there.", "The remaining notes are on the crystal's structure and ground state.", "Dy is calculated as trivalent, with its 4f electrons held in the core, so their moment and levels are left out. Its PAW file is pslibrary's, regenerated with an added f projector that was set by agreement with VASP.", "r²SCAN+U can choose the wrong magnetic order, or give one to a crystal that really has none."], "caution": "The crystal's structure or ground state is in some doubt; see the notes after the results.", "structure": {"cell": {"a": 7.256}, "sites": [["Dy", "2a", 0, 0, 0], ["Cu", "6b", 0, 0.5, 0.5], ["Mn", "8c", 0.25, 0.25, 0.25], ["O", "24g", 0, 0.178, 0.297]], "relaxed_in": "r²SCAN+U (U = 3 eV on Cu and 1.7 eV on Mn)", "starting_structure": "a calculated one from the Materials Project"}, "values": {"mean_charges_e": {"Dy": 2.22, "Cu": 1.22, "Mn": 1.98, "O": -1.15}, "mean_basin_volumes_Å3": {"Dy": 12.1, "Cu": 9.4, "Mn": 6.7, "O": 10.3}}, "ground_state": {"method": "r²SCAN+U", "program": "our DFT code", "energy_above_hull_meV_per_atom": 4, "magnetic_order_without_4f_moments": "ferrimagnetic"}, "notes_on_the_results": {"notes": ["The remaining notes are on the crystal's structure and ground state.", "The ground state's Fermi level lies about 0.6 eV above a gap of about 0.4 eV, with 1 electron between them for every 20 atoms.", "The crystal comes out as a metal with its U, which suits insulators: a U favours moments, and an order of charges or orbitals that would open a gap can be missed."]}, "run_times": {"this_property": ["Our DFT code, r²SCAN+U single point with Bader charges (20 atoms, 8×8×8 k-mesh, spin-polarised): 31 s on 16 vCPUs (AMD EPYC)."]}}